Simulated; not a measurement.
{"step": "W(CH3)* + O* → W(CH2)* + OH*", "face": "W(110)", "about": "Part of a network of reactions for the thermal atomic layer deposition of W on itself. The slab was cut from the crystal at rev-vdW-DF2's lattice (a = 3.172 Å), and is 6.7 Å thick, with its lowest 50% of atoms held. In rev-vdW-DF2's tests of this slab with Cl, CO and an adatom, a finer k-mesh than the energies' moved an energy of adsorption by up to 0.04 eV (2.1%), a wider cell (where the site was the same) by 0.010 eV (0.5%), and more held layers by 0.02 eV (0.8%), where the percentages are of those energies' mean size.", "method": "Plane-wave PAW DFT in our DFT code. rev-vdW-DF2 made the structures and vibrations, from starts that learned potentials proposed, and r²SCAN+rVV10, optB88-vdW and RPBE are single points on those structures. optB88-vdW is close kin to rev-vdW-DF2, so their agreement shows little, and RPBE has no dispersion, so it binds large fragments too weakly. A star marks what is adsorbed. Each fragment is alone in its cell on a clean face, where a film that grows is crowded and rough. Energies are electronic, with no zero-point energy unless they say so. The slab is W64, with its lowest 32 atoms held, in a cell of 1.14 nm² by 25 Å, with a dipole correction. Its k-mesh is 3×3 for structures and 3×3 for energies, which are extrapolated from a Gaussian smearing of 0.2 eV. Each energy had a search for lower electronic states. rev-vdW-DF2's also tested for a magnet, and the other methods have spin only where it found one. Wavenumbers are with the slab held still, so by the reduced mass the stretch of a bond to one of its atoms is too low, by up to about half where that atom is much the lighter. Reactants and products are each at their lowest found, and apart, from runs that aren't among those timed here. Atoms count as bonded within 1.22 times the sum of their covalent radii plus 0.1 Å, and hollows of different stacking aren't told apart.", "search": "The learned potential PET-MAD began 18 scans and 40 guesses with the bonds half made, and refined the lowest, which it also tried at 24 other places. Another learned potential climbed from 32 copies of the lowest tops. DFT tried 4 of the lowest paths, and a lower one may exist. Moves between sites and conformers are taken to be faster than the step. One calculator jumped between all these structures, which is the likely cause of any warning on its trajectory's energy.", "known_errors": ["Against 15 barriers of small molecules on Ru, Rh, Ir and NiAl, derived from measurements (three are those of functionals that match molecular beams, one of them RPBE), the mean absolute error was 0.41 eV (46% of the mean size) in rev-vdW-DF2, 0.50 (55%) in r²SCAN+rVV10, 0.35 (39%) in optB88-vdW and 0.16 (18%) in RPBE. On average rev-vdW-DF2 put the 7 from the gas 0.56 eV (77%) too low, the 5 splittings on the surface 0.29 eV (31%) too low and the 3 recombinations 0.28 eV (22%) too high. In rev-vdW-DF2, 29 differences between them of over 0.2 eV (0.87 on average) were 58% off, and 86% had the right sign. So rev-vdW-DF2 missed our pass mark (0.2 eV and 25%, with differences under 50% off and 85% right in sign). RPBE met it. Trends between faces are barely tested. No measured case had a halogen, a precursor or a large ligand, or was on Mo or a silicide.", "In all 26 whole reactions that were checked against tabulated enthalpies (of metal halides, carbonyls and RuO₄), all four methods put the way from the gaseous precursor to the film too far uphill, by a mean 1.6 to 1.9 eV a molecule (47% to 57% of the mean size). Their spread doesn't show this error, and how it's shared among the steps is unknown.", "A random 162 steps were searched again on PET-MAD alone, about three times as hard and from another seed. In rev-vdW-DF2 its top was over 0.1 eV lower (about 14% of a typical barrier) in 24, and that much higher in 11. Only 10 of the lower ones were converged saddles that lead to the products, and those were at most 0.5 eV lower.", "As a test of the program alone, VASP made r²SCAN+rVV10 single points on the same structures for 1099 steps of smaller fragments without spin. Its barriers differed from our DFT code's by a mean 0.004 eV (0.6% of their mean size), and by at most 0.03."], "outcome": "The top is a saddle that was converged on DFT's forces, with a negative curvature along its mode. DFT relaxations from its two sides gave the structures before and after it. Those could stop at 0.05 eV/Å, so either may be a shelf and no true minimum.", "top_above_the_reactants_eV": {"rev-vdW-DF2": 1.34, "r²SCAN+rVV10": 1.5, "optB88-vdW": 1.44, "RPBE": 1.69, "range": "0.35 eV, 23% of their mean size (0.16 eV without RPBE)"}, "reaction_energy_eV": {"rev-vdW-DF2": 0.88, "r²SCAN+rVV10": 0.88, "optB88-vdW": 1.03, "RPBE": 1.32, "range": "0.44 eV, 43% of their mean size (0.15 eV without RPBE)", "signs": "agree"}, "rates": {"about": "By transition-state theory, at kT/h over the highest in free energy of the top and the two sides, with no tunnelling, diffusion or count of equivalent paths. Where two fragments meet, a constant is per site, and is to be multiplied by both coverages. The adsorbate's atoms vibrate harmonically on a rigid slab, with imaginary modes and those under 50 cm⁻¹ raised to that, which understates the entropy of what is loosely bound.", "°C": [200, 300, 400], "forward": {"rev-vdW-DF2_zero_point_change_to_the_top_eV": -0.13, "rev-vdW-DF2_prefactor_over_the_top_at_300_°C_per_s": "2.3e+11", "log10_rate_constant_per_s": {"rev-vdW-DF2": [-1.5, 0.7, 2.3], "r²SCAN+rVV10": [-3.2, -0.7, 1.1], "optB88-vdW": [-2.6, -0.2, 1.5], "RPBE": [-5.3, -2.4, -0.3], "range": [3.8, 3.1, 2.6], "range_without_RPBE": [1.7, 1.4, 1.2]}}, "backward": {"rev-vdW-DF2_zero_point_change_to_the_top_eV": -0.1, "rev-vdW-DF2_prefactor_over_the_top_at_300_°C_per_s": "5.3e+12", "log10_rate_constant_per_s": {"rev-vdW-DF2": [8.9, 9.5, 10.0], "r²SCAN+rVV10": [7.2, 8.2, 8.8], "optB88-vdW": [9.4, 10.0, 10.4], "RPBE": [9.8, 10.3, 10.7], "range": [2.6, 2.1, 1.9], "range_without_RPBE": [2.2, 1.8, 1.6]}}}, "in_rev-vdW-DF2": {"apart": {"W(CH3)*": "W to 4 W", "O*": "O to 3 W", "W(CH2)*": "W to 4 W; C to 3 W; H to 1 W", "OH*": "O to 3 W"}, "along_the_path": {"before": {"eV_against_the_top_on_the_structures_mesh": -1.41, "parting_C2–H5_Å": 1.13, "forming_H5–O6_Å": 2.34, "bonded": "W to 4 W; C to 1 W; O to 3 W"}, "top": {"eV_against_the_top_on_the_structures_mesh": 0.0, "parting_C2–H5_Å": 1.67, "forming_H5–O6_Å": 1.16, "bonded": "W to 4 W; C to 1 W; O to 3 W"}, "after": {"eV_against_the_top_on_the_structures_mesh": -0.39, "parting_C2–H5_Å": 3.34, "forming_H5–O6_Å": 0.97, "bonded": "W to 4 W; C to 1 W; O to 3 W"}}, "at_the_top": {"bonds_to_the_slab_Å": {"W1–W(s)": [2.51, 2.51, 2.73, 3.03], "C2–W(s)": [2.21], "O6–W(s)": [2.17, 2.18, 2.22]}, "own_bonds_Å": {"W1–C2": 2.17, "C2–H3": 1.11, "C2–H4": 1.11, "H5–O6": 1.16}, "bader_charge_e": -1.24, "bader_charges_e": {"W1": 0.19, "C2": -0.76, "H3": 0.02, "H4": 0.02, "H5": 0.49, "O6": -1.19}, "work_function_eV": {"clean": 5.02, "with_it": 4.45}, "d_band_centre_of_the_bonded_atoms_when_clean_eV": 0.0, "largest_move_of_a_slab_atom_Å": 0.12, "wavenumbers_cm-1": "1078i 68 97 172 189 266 285 424 448 499 555 652 656 1029 1191 1283 2868 2941", "structure_Å": "W1 0.00 0.00 1.96; C2 1.75 -1.24 2.31; H3 2.36 -0.55 2.93; H4 1.31 -2.05 2.93; H5 3.06 -2.16 1.85; O6 3.92 -2.78 1.39; W(s) 0.80 1.41 0.04; W(s) 1.64 -1.16 0.10; W(s) -1.94 1.37 0.07; W(s) -1.07 -1.23 0.04; W(s) 2.58 -3.80 0.02; W(s) 5.37 -3.80 0.05; W(s) 4.44 -1.16 0.02"}}, "run_times": ["a search for a fragment's poses with the learned potential PET-MAD (69 atoms): 116 s on 16 vCPUs (AMD EPYC).", "a search for a step's saddles with the learned potential PET-MAD (70 atoms): 928 s on 16 vCPUs (AMD EPYC).", "rev-vdW-DF2 search for a saddle and its ends in our DFT code, with the learned potential PET-MAD choosing the steps, 2 runs (70 atoms): 885 to 1,512 s each on 16 vCPUs (AMD EPYC).", "rev-vdW-DF2 relaxation of a slab in our DFT code (64 atoms): 78 s on 16 vCPUs (Intel Xeon).", "rev-vdW-DF2 single point on a slab in our DFT code, with a search for lower electronic states, 3 runs (64 to 70 atoms): 122 to 558 s each on 16 vCPUs (AMD EPYC, Intel Xeon).", "r²SCAN+rVV10 single point on a slab in our DFT code, with a search for lower electronic states, 2 runs (64 to 70 atoms): 151 to 336 s each on 16 vCPUs (AMD EPYC, Intel Xeon).", "optB88-vdW single point on a slab in our DFT code, with a search for lower electronic states, 2 runs (64 to 70 atoms): 45 to 172 s each on 16 vCPUs (AMD EPYC, Intel Xeon).", "RPBE single point on a slab in our DFT code, with a search for lower electronic states, 2 runs (64 to 70 atoms): 29 to 113 s each on 16 vCPUs (AMD EPYC, Intel Xeon).", "searches for saddles and their ends with a learned potential, and not DFT (70 atoms): 16 s on one shared H100.", "rev-vdW-DF2 force constants of an adsorbate by finite differences in our DFT code (70 atoms): 1,460 s on 16 vCPUs (AMD EPYC)."]}